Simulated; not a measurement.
{"formula": "Mg14NiZn", "space_group": "Amm2", "property": "electric field gradients and quadrupole couplings", "method": {"name": "r²SCAN", "program": "our DFT code", "known_error": "In our tests on 74 crystals, 83 quadrupole couplings of various elements lay typically 10% from the measured ones, and within 25% four times in five, though small ones can be far off."}, "notes": ["The gradients are for atoms at rest. Vzz is the tensor's principal value of largest size. A coupling is the size of eQVzz/h, for the isotope's tabulated quadrupole moment Q (Stone, IAEA, INDC(NDS)-0833, 2021). A site's number counts its element's sites in the structure's order.", "The gradient at Ni is less sure than the known error says. In our repeats of gradients over 0.3 × 10²¹ V/m² that passed our other checks, our DFT code's and VASP's sizes differed by over a quarter at 17 of 48 sites of Ni and 12 of 44 of Ir, against 4% of all others."], "caution": "Some of these results are doubtful; see the notes after them.", "structure": {"cell": {"a": 9.838, "b": 6.303, "c": 10.673}, "sites": [["Mg", "2a", 0, 0, 0], ["Mg", "2a", 0, 0, 0.4994], ["Mg", "4c", 0.2489, 0, 0.6706], ["Mg", "4c", 0.2545, 0, 0.1691], ["Mg", "4d", 0, 0.2487, 0.2547], ["Mg", "4e", 0.5, 0.2474, 0.2292], ["Mg", "8f", 0.2809, 0.243, 0.9271], ["Ni", "2b", 0.5, 0, 0.0148], ["Zn", "2b", 0.5, 0, 0.5022]], "relaxed_in": "r²SCAN", "starting_structure": "a calculated one from the Alexandria database"}, "values": {"sites": {"Mg1": {"Vzz_1e21_V_per_m2": -0.17, "asymmetry": 0.48, "isotope": "25Mg", "quadrupole_coupling_size_MHz": 0.798, "highest_NQR_line_MHz": 0.23}, "Mg2": {"Vzz_1e21_V_per_m2": -0.18, "asymmetry": 0.24, "isotope": "25Mg", "quadrupole_coupling_size_MHz": 0.857, "highest_NQR_line_MHz": 0.254}, "Mg3": {"Vzz_1e21_V_per_m2": 0.17, "asymmetry": 0.37, "isotope": "25Mg", "quadrupole_coupling_size_MHz": 0.809, "highest_NQR_line_MHz": 0.237}, "Mg4": {"Vzz_1e21_V_per_m2": -0.41, "asymmetry": 0.16, "isotope": "25Mg", "quadrupole_coupling_size_MHz": 1.99, "highest_NQR_line_MHz": 0.595}, "Mg5": {"Vzz_1e21_V_per_m2": -0.19, "asymmetry": 0.63, "isotope": "25Mg", "quadrupole_coupling_size_MHz": 0.916, "highest_NQR_line_MHz": 0.258}, "Mg6": {"Vzz_1e21_V_per_m2": 0.44, "asymmetry": 0.91, "isotope": "25Mg", "quadrupole_coupling_size_MHz": 2.12, "highest_NQR_line_MHz": 0.568}, "Mg7": {"Vzz_1e21_V_per_m2": -0.36, "asymmetry": 0.63, "isotope": "25Mg", "quadrupole_coupling_size_MHz": 1.73, "highest_NQR_line_MHz": 0.487}, "Ni": {"Vzz_1e21_V_per_m2": -0.49, "asymmetry": 0.31, "isotope": "61Ni", "quadrupole_coupling_size_MHz": 1.91, "highest_NQR_line_MHz": 0.97}, "Zn": {"Vzz_1e21_V_per_m2": 0.77, "asymmetry": 0.61, "Vzz_axis": "along c", "isotope": "67Zn", "quadrupole_coupling_size_MHz": 2.28, "highest_NQR_line_MHz": 0.644}}}, "ground_state": {"method": "r²SCAN", "program": "our DFT code", "energy_above_hull_meV_per_atom": 70, "magnetic_order": "none"}, "notes_on_the_results": {"notes": ["At Zn, a coarser mesh of k-points changes the gradient by 8%.", "At Mg1, Mg2, Mg3, Mg4, Mg5, Mg6, Mg7 and Ni, a coarser mesh of k-points may change the gradient by up to a quarter, or by 0.04 × 10²¹ V/m² where it is small.", "Where the asymmetry is near 1, Vzz's sign and axis say little."]}, "run_times": {"this_property": ["Our DFT code, r²SCAN single point with electric field gradients, 2 runs (16 atoms): 17 s (288 k-points) and 34 s (576 k-points) on 16 vCPUs (Intel Xeon)."]}}